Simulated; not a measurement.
{"formula": "Hf3NbMn4", "space_group": "Pmmm", "property": "magnetocrystalline anisotropy and orbital moments", "method": {"name": "r²SCAN with spin–orbit coupling, in the projected form, by second variation, summed by tetrahedra", "program": "dft", "known_error": "On 20 ferromagnetic metals in our tests, given their measured structures and orders, it had the measured easy direction for 16 and the anisotropy constant within a factor of two for 10, but another order can reverse its sign. r²SCAN has no unique form for spins that can tilt. On 60 random magnets with small cells, in the DFT code but with smearing, older PAW data and coarser k-meshes, the spin–orbit part in its multicollinear form, which we trust less, differed from the projected form's by a median of 21%, and had the other sign for 6. In the projected form, second variation came within 10% of self-consistent runs for 56 of the 58 of those that had both."}, "notes": ["The anisotropy field is 2K/M, the magnetic hardness is √(K/μ₀M²), and the bound on the energy product is for a coercivity as large as that field.", "With so heavy an element, second variation can be a third off a self-consistent result.", "The anisotropy is for 0 K, and includes the dipolar energy. We haven't tested the orbital moments against measurements.", "An element's sites are numbered as they come in the structure.", "The remaining notes are on the crystal's structure and ground state.", "r²SCAN can give a metal moments that are too large, or that the real one lacks, and can choose the wrong order.", "r²SCAN's large moments on Mn made several metals' volumes over 5% too large in our tests."], "caution": "The crystal's structure or ground state is in some doubt; see the notes after the results.", "values": {"anisotropy_constant_MJ_per_m3": 2.74, "anisotropy_energy_meV_per_magnetic_atom": 0.57, "easy_axis": "c", "hard_axis": "a", "direction_is_clear_of_the_k_point_error": true, "anisotropy_field_T": 13, "magnetic_hardness_parameter": 3.5, "bound_on_the_energy_product_kJ_per_m3": 56, "spin_magnetisation_T": 0.53, "orbital_moments_μB": {"spins along c": {"Hf1": -0.028, "Hf2": -0.054, "Nb": -0.027, "Mn1": 0.013, "Mn2": -0.002, "Mn3": -0.038}, "spins along b": {"Hf1": -0.053, "Hf2": -0.044, "Nb": -0.028, "Mn1": 0.012, "Mn2": -0.017, "Mn3": -0.024}}}, "structure": {"cell": {"a": 3.214, "b": 4.564, "c": 9.069}, "sites": [["Hf", "1a", 0, 0, 0], ["Hf", "2r", 0, 0.5, 0.2359], ["Nb", "1c", 0, 0, 0.5], ["Mn", "1f", 0.5, 0.5, 0], ["Mn", "1h", 0.5, 0.5, 0.5], ["Mn", "2s", 0.5, 0, 0.2721]], "relaxed_in": "r²SCAN", "starting_structure": "a calculated one from the Alexandria database"}, "ground_state": {"method": "r²SCAN", "program": "dft", "energy_above_hull_meV_per_atom": 158, "magnetic_order": "ferrimagnetic", "kind_of_order_is_decided_in_this_method": false}, "notes_on_the_results": {"notes": ["Spin–orbit coupling is added to the collinear state by second variation. In r²SCAN the spin moments within atomic spheres are Hf1 −0.31, Hf2 −0.32, Nb −1.05, Mn1 0.57, Mn2 3.14, Mn3 2.96 μB. The magnetic atoms are taken to be those of Mn1, Mn2 and Mn3.", "The easiest direction is c. Spins along b cost 0.57 meV per magnetic atom more, and along a, the hardest, 0.67. The barrier between the first two is K = 2.74 MJ/m³, to within about 0.08 from the k-points and how they are summed.", "In meV per magnetic atom, the energy along b less that along c is made of +0.54 from spin–orbit coupling in second variation with smearing, +0.03 from removing the smearing and −0.01 from the dipolar fields between the atoms (without a sample's shape). Half the change in each element's spin–orbit energy is Hf +0.59, Nb −0.07, Mn +0.00. That splits what two elements cause together equally between them, and would add up to the first part if second order were exact.", "Orbital moments are means over a site's atoms, projected on orthogonalised (Löwdin) atomic orbitals, in second variation, and positive where parallel to the atom's spin.", "The dipolar part is summed over the spin density of the run without spin–orbit coupling. It leaves out each atom's field on itself, taking an atom to be all the points that lie nearest to it.", "In its projected form, r²SCAN sees the spin density only along the direction that is being tested, so a tilt of the spins away from that direction has no exchange field.", "The finest k-mesh has 2,048 points. The directions' energies are summed on it by tetrahedra, which have no smearing but converge more slowly with the k-mesh. The density, the spin and orbital moments and the elements' shares have a Gaussian smearing of 0.1 eV. The PAW data and the cutoff, of 528 eV, are the defaults of the DFT code.", "The remaining notes are on the crystal's structure and ground state.", "The magnetic order is undecided, since the lowest states are too close to rank with confidence."]}, "run_times": {"this_property": ["r²SCAN single point (8 atoms, 256 k-points, spin-polarised): 1.7 min on 4 vCPUs (Intel Xeon).", "NumPy and SciPy, dipolar sum over the spin density: 8 s on 4 vCPUs (Intel Xeon).", "r²SCAN single point with force-theorem magnetic anisotropy, continued from the converged state, 2 runs (8 atoms, 256 k-points, spin-polarised): 3.8 min and 11 min (2,048-point k-mesh for the non-self-consistent bands) on 4 vCPUs (Intel Xeon).", "Together these used 66 vCPU-minutes."]}}